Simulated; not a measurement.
{"formula": "ScSbTe", "space_group": "I4/mmm", "property": "Bader charges", "method": {"name": "r²SCAN+rVV10, with Bader's analysis of the density", "program": "our DFT code", "known_error": "In our tests on over 100 crystals, our DFT code's and VASP's mean charges of an element differed by 0.01 e in the median, and by about 0.3 e at most, in perchlorates, where our DFT code's match a calculation with all the electrons."}, "notes": ["A Bader charge is not an oxidation state: in a salt it's usually smaller, and in an alloy it also counts how the atoms share the space.", "Our own script averages the atoms' charges, and gives any maximum of the density on a bond between two like atoms of a non-metal or metalloid to those atoms.", "Electrons between the atoms, as in an electride, count as an atom's unless the density has a maximum there.", "The values leave out spin–orbit coupling."], "values": {"mean_charges_e": {"Sc": 1.62, "Sb": -0.5, "Te": -1.12}, "mean_basin_volumes_Å3": {"Sc": 12.3, "Sb": 28.6, "Te": 35.3}}, "structure": {"cell": {"a": 4.132, "c": 17.845}, "sites": [["Sc", "4e", 0, 0, 0.1405], ["Sb", "4c", 0, 0.5, 0], ["Te", "4e", 0, 0, 0.3106]], "relaxed_in": "r²SCAN+rVV10", "starting_structure": "a calculated one from the Alexandria database"}, "ground_state": {"method": "r²SCAN+rVV10", "program": "our DFT code", "energy_above_hull_meV_per_atom": 83, "magnetic_order": "none"}, "run_times": {"this_property": ["Our DFT code, r²SCAN+rVV10 single point with Bader charges (6 atoms, 576 k-points): 16 s on 4 vCPUs (AMD EPYC)."]}}